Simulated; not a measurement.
{"material": "amorphous Al₉₁Si₉ oxide", "nominal_atomic_percent": {"Al": 35.76, "O": 60.71, "Si": 3.54}, "how_its_cells_were_made": "The learned potential PET-MAD-S 1.6 cooled 6 melts of about 100 atoms (starting temperature 3100 to 3400 K) at 69 to 75 K/ps, with its pressure corrected to DFT's, to 45% of their starting temperature, and then to 300 K in a few ps. VASP, in r²SCAN+rVV10 without spin, then relaxed each glass's atoms and volume at 0 K. Springs kept the hot anions from pairing. So fast a quench leaves more disorder than a real glass has, and the composition may really crystallise or unmix.", "cell": "Number 6 of 6. One cell's values scatter about the glass's.", "atoms_in_the_cell": {"Al": 36, "O": 60, "Si": 3}, "structure": {"method": "A learned potential's quench, last relaxed in r²SCAN+rVV10 by our DFT code.", "cubic_cell_side_angstrom": 10.289, "positions_angstrom": {"Al": [[8.31, 9.76, 2.84], [10.18, 0.96, 8.0], [2.73, 0.43, 7.22], [1.55, 1.88, 4.76], [8.3, 5.3, 7.94], [2.77, 6.42, 0.85], [5.78, 3.81, 3.5], [5.93, 0.27, 7.09], [4.06, 3.51, 0.69], [9.3, 0.41, 0.45], [3.78, 9.35, 1.26], [2.44, 4.81, 6.44], [9.67, 3.76, 0.02], [7.51, 2.72, 8.55], [7.72, 5.34, 1.85], [2.77, 4.37, 3.44], [6.12, 7.32, 2.68], [1.2, 9.72, 2.4], [8.74, 0.45, 5.47], [0.07, 5.27, 2.91], [8.66, 8.64, 8.23], [2.98, 7.09, 3.88], [5.62, 4.69, 6.59], [2.02, 3.05, 8.87], [1.17, 2.46, 1.69], [0.83, 6.08, 8.6], [1.18, 8.74, 9.49], [4.87, 1.38, 9.45], [3.63, 9.54, 4.49], [9.84, 3.54, 5.51], [7.12, 2.5, 1.19], [6.72, 9.72, 0.52], [7.95, 5.44, 4.95], [6.29, 1.02, 4.58], [3.84, 1.75, 2.92], [5.13, 6.5, 10.25]], "O": [[3.25, 8.13, 5.61], [2.48, 0.46, 5.47], [0.64, 8.36, 5.7], [7.77, 6.97, 8.22], [9.27, 4.48, 4.1], [1.17, 3.46, 0.07], [6.04, 6.4, 6.36], [5.49, 2.08, 3.5], [4.32, 0.51, 7.87], [6.7, 8.97, 7.35], [10.0, 1.72, 5.36], [9.0, 9.15, 4.39], [9.78, 9.63, 1.84], [1.57, 1.59, 7.87], [1.28, 3.57, 5.67], [4.37, 4.28, 2.56], [8.76, 4.52, 6.46], [1.68, 4.52, 8.08], [1.16, 3.87, 2.8], [4.11, 7.65, 0.9], [7.34, 6.23, 3.37], [6.45, 1.35, 8.62], [7.62, 0.81, 1.21], [6.44, 4.3, 5.03], [6.92, 8.83, 2.12], [7.87, 3.43, 10.18], [2.78, 5.55, 4.78], [7.83, 0.81, 3.83], [1.81, 6.53, 7.09], [8.69, 6.91, 5.65], [5.48, 2.44, 0.62], [5.14, 10.2, 5.31], [8.09, 9.4, 9.77], [9.23, 10.03, 7.1], [3.64, 2.67, 9.36], [4.65, 7.61, 3.52], [9.4, 5.08, 1.41], [3.91, 5.21, 0.14], [6.46, 6.34, 1.07], [7.12, 3.78, 2.37], [3.04, 2.7, 4.15], [2.07, 9.45, 0.78], [9.63, 5.12, 9.05], [0.2, 0.01, 9.48], [10.26, 6.93, 3.51], [2.21, 8.69, 3.41], [2.98, 2.32, 1.51], [10.2, 7.8, 8.55], [2.3, 6.06, 2.46], [9.2, 2.32, 8.38], [6.78, 4.25, 7.96], [5.03, 10.1, 0.2], [2.11, 9.12, 7.83], [5.21, 7.23, 8.72], [4.01, 0.0, 2.8], [1.69, 6.98, 9.93], [4.04, 4.18, 6.76], [9.81, 2.06, 1.03], [1.26, 1.1, 3.02], [7.15, 1.2, 6.13]], "Si": [[1.95, 8.03, 6.56], [6.3, 7.41, 7.57], [9.74, 7.74, 4.8]]}}, "density": {"method": "The volume that VASP's r²SCAN+rVV10 gave after the learned potential's quench.", "known_error": "It was 4% from the measured density (root mean square) in 45 oxide glasses and dense films.", "g_per_cm3": 3.07}, "thermal_conductivity": {"method": "Calculated by the harmonic theory of Allen and Feldman, in r²SCAN+rVV10 without spin, by our plane-wave PAW DFT code. That relaxed the cell's atoms again at its volume, to 0.003 eV/Å, and found its force constants by perturbation theory, at 500 eV and Γ. They were interpolated to 4×4×4 wavevectors, with the long-ranged forces of the Born charges. A mode's diffusivity sums its couplings to the others by the heat flux, and we gave that sum's delta function a Gaussian's standard deviation of 1.6 meV, which is four spacings of the lower half of the modes. The modes have Bose–Einstein statistics, and the structure is frozen at every temperature. Anharmonicity, the long free paths of sound waves, any electrons' heat and a film's interfaces are left out.", "known_error": "It usually reads low, and it failed its check on films. For about 55 bulk oxide glasses at room temperature, it gave a median 0.8 of the measured value, and 0.65 to 1.1 for eight in ten. About a quarter of those were measured as diffusivities, which we multiplied by our own heat capacities. For 19 oxide and nitride films the median was 0.8 too, but that range was 0.5 to 1.6, and it predicted the changes between one laboratory's films no better than assuming none. In–Zn and In–Ga–Zn oxides read 0.45 to 0.75, and no oxide of Hf or Zr could be checked. Other temperatures are nearly unchecked, and the cold values can be much lower still, as Si₃N₄'s was at 100 K.", "cautions": ["Some of these results are doubtful; see the notes after them."], "at_300_k_w_per_m_k": 1.46, "along_x_y_and_z_at_300_k_w_per_m_k": [1.48, 1.5, 1.42], "by_temperature_w_per_m_k": {"100 K": 0.561, "150 K": 0.888, "200 K": 1.14, "250 K": 1.33, "300 K": 1.46, "400 K": 1.64, "500 K": 1.74, "600 K": 1.81}, "notes_on_the_results": {"cautions": ["In this cell, halving or doubling the Gaussian changes the value at 100 K by 11%."]}}, "dielectric_response": {"method": "Perturbation theory in r²SCAN+rVV10 by our DFT code, on a shifted 2×2×2 mesh, with the ions' part from the harmonic modes at Γ. One soft mode can dominate that part in a cell.", "known_error": "These weren't themselves checked against measurements. In 356 oxide cells both constants were a median 2% above those of a method in VASP, whose static constant erred by about 25% against measured oxides. That one was 1.6 to 1.8 times too high for five of nine films with much La or Zr, and only 0.4 to 0.6 of the four highest measured constants, those of Nb₂O₅, SrTa₂O₆, LaLuO₃ and a bismuth borate.", "electronic_dielectric_constant": 2.76, "static_dielectric_constant": 9.36, "mean_born_charges_e": {"Al": 2.76, "O": -1.81, "Si": 3.16}}, "run_times": ["r²SCAN+rVV10 relaxation, perturbation theory with a field and Allen–Feldman sums in our DFT code (99 atoms): 320 s on 16 vCPUs (AMD EPYC)."]}